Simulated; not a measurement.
{"formula": "Rh2FeSn", "space_group": "I4/mmm", "property": "relaxed structure and ground state", "method": {"name": "optB88-vdW", "program": "VASP 6.6.1", "in_general": "The crystal is relaxed with density functional theory in VASP, a plane-wave PAW code, using optB88-vdW, a nonlocal van der Waals functional, with spin. DFT starts from a learned potential's guess (PET-MAD or PET-OMat) where that lies near the starting structure, and from the starting structure too where the guess goes far. A few collinear magnetic orders are tried wherever a moment survives, and the relaxation keeps the starting symmetry unless such an order lowers it. All this is at 0 K, for perfectly ordered crystals, without zero-point energy, spin–orbit coupling or a Hubbard U. VASP gives the energies, forces and stresses, and our own optimiser moves the atoms and the cell, with the stress corrected for the finite cutoff.", "caveats": ["This functional's exchange is a GGA's, which makes a magnetic insulator's gap far too narrow, or closes it. In our test rev-vdW-DF2 gave NiCl₂ 1.0 eV, where HSE06 gave 4.2."]}, "notes": ["This functional's exchange is a GGA's, which makes a magnetic insulator's gap far too narrow, or closes it. In our test rev-vdW-DF2 gave NiCl₂ 1.0 eV, where HSE06 gave 4.2."], "values": {"volume_Å3_per_atom": 15.21, "density_g_per_cm3": 10.38, "formation_energy_eV_per_atom": -0.251, "band_gap_eV": 0.0, "magnetic_order": "ferromagnetic", "net_spin_moment_μB_per_formula_unit": 3.88, "largest_atomic_spin_moment_μB": 3.12}, "structure": {"cell": {"a": 4.143, "c": 7.086}, "sites": [["Rh", "4d", 0, 0.5, 0.25], ["Fe", "2a", 0, 0, 0], ["Sn", "2b", 0, 0, 0.5]], "relaxed_in": "optB88-vdW", "starting_structure": "a calculated one from the Materials Project", "before_relaxation": {"space_group": "I4/mmm", "cell": {"a": 4.131, "c": 7.022}, "sites": [["Rh", "4d", 0, 0.5, 0.25], ["Fe", "2a", 0, 0, 0], ["Sn", "2b", 0, 0, 0.5]]}}, "notes_on_the_results": {"notes": ["Relaxed Rh₂FeSn: space group I4/mmm, 4 atoms in the primitive cell, 15.21 Å³ per atom, 10.38 g/cm³", "Neighbours: Rh has 4 Fe at 2.73 Å, 4 Sn at 2.73 Å and 4 Rh at 2.93 Å [cuboctahedron]. Fe has 8 Rh at 2.73 Å and 4 Sn at 2.93 Å [cuboctahedron]. Sn has 8 Rh at 2.73 Å and 4 Fe at 2.93 Å [cuboctahedron].", "Formation energy: −0.251 eV per atom, from fcc Rh (space group Fm-3m), ferromagnetic bcc Fe (space group Im-3m) and grey Sn (space group Fd-3m).", "Magnetism: ferromagnetic, with a net moment of 3.88 μB per formula unit (μ₀M = 0.743 T). The moments within atomic spheres, whose radii are about 0.4 of each atom's shortest bond and so grow with it, are Rh 0.39, Fe 3.12 μB.", "This is the lowest state found from ten collinear starts. On the structure relaxed from parallel spins, rougher runs with fewer k-points give the states these energies in meV per Fe, by the share of Fe–Fe pairs that are opposed: parallel, 0; none at 4.15 Å, half at 4.59 Å and all at 7.07 Å, +47; half at 4.15 Å, 1/4 at 4.59 Å and none at 7.07 Å, +49; all at 4.15 Å, half at 4.59 Å and all at 7.07 Å, +56. With each relaxed and with the full k-points, the best other state of short period (all at 4.15 Å, half at 4.59 Å and none at 7.07 Å) lies 80 meV per Fe higher. An order that turns over less often, as with two layers up and two down, or unevenly, as with one spin in four, lies closer to parallel spins, at +47 meV per Fe in the rougher runs, but isn't counted as the best other state. At least one more order whose period is longer than the shortest in its direction lies closer too, and isn't counted either. The list leaves out further states, from +66 up.", "Band gap (optB88-vdW): none, so it is a metal. The density of states at the Fermi level, averaged over about 0.1 eV, is 0.64 per eV per atom. Its spin polarisation is 53%, in favour of the minority spin."]}, "run_times": {"this_calculation": ["VASP, optB88-vdW single point, 11 runs: from 37 s (4 atoms, 432 k-points, light settings) to 26 min (8 atoms, 392 k-points, spin-polarised) on 16 vCPUs, summing to 70 min.", "VASP, optB88-vdW single point, 4 runs (16 atoms, spin-polarised, light settings): from 5.1 min (108 k-points) to 6.6 min (128 k-points) on 32 vCPUs, summing to 22 min.", "The learned potential PET-OMat, finite-difference Hessian to precondition DFT's relaxation, 3 runs: from 9 s (8 atoms) to 12 s (4 atoms) on 4 vCPUs (AMD EPYC), summing to 32 s.", "VASP, optB88-vdW relaxation, 4 runs (spin-polarised, 3 steps): from 2.1 min (4 atoms, 7×7×7 k-mesh) to 36 min (8 atoms, 150 k-points) on 16 vCPUs (AMD EPYC), summing to 58 min.", "VASP, optB88-vdW single point with band energies (4 atoms, 2,025 k-points, bands at 199 k-points, spin-polarised): 3.0 min on 16 vCPUs (AMD EPYC).", "Together these used 47 vCPU-hours."]}}